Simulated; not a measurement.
{"formula": "ZnGaON", "space_group": "Pca2_1", "property": "orbital make-up of the electronic states", "method": {"name": "r²SCAN, with Löwdin's projections of the states", "program": "our DFT code", "known_error": "In our tests on 61 crystals, our DFT code and VASP agreed within 0.05 eV on a centre and 1 point on a share nine times in ten, but another choice of orbitals often changes a share by 10 to 60% of itself, and typically moves a centre by 0.1 eV, or by 0.3 for an early metal's d and 0.7 for a metal's p."}, "notes": ["Our DFT code projects the states on free atoms' orbitals, made orthogonal by Löwdin's method, and our own script averages over energy, so counts and shares are approximate.", "A shell's centre is the mean energy of the middle 80% of its filled states, over all its element's atoms, and its marks are the means around their 10% and 90% points. Its count includes its share of the bonds, so a formally empty shell has one too.", "What a shell has below the lowest energy that is counted, as in the 2s bands of N, O and F, is left out, so its count can be short.", "In our tests against measurement (in arXiv:1505.05245 and arXiv:2007.11150), r²SCAN put the d states of Zn and Cd 1.6 to 3.2 eV too high.", "Energies are from the valence-band top, and states are counted down to −12 eV, or −17 for Zn 3d and Ga 4s. A shell may have gaps between its marks, so its centre is a mean and needn't be a level. Weight in a distant band can pull a mark far out, and the centre too.", "The shares of the highest filled and the lowest empty state are means over any states that are degenerate with them. Those within 0.3 eV can differ, since a flatter band nearby can outweigh that state.", "The remaining notes are on the crystal's structure and ground state.", "The gap of an oxide of Zn, Cd, In or tetravalent Sn in r²SCAN is often half the real one."], "caution": "Some of these results are doubtful; see the notes after them.", "values": {"filled_shells": {"Zn 3d": {"electrons_per_atom": 9.9, "centre_eV": -5.04, "lower_mark_eV": -6.1, "upper_mark_eV": -2.9}, "Ga 4s": {"electrons_per_atom": 0.7, "centre_eV": -6.93, "lower_mark_eV": -15.2, "upper_mark_eV": -2.9}, "Ga 4p": {"electrons_per_atom": 0.9, "centre_eV": -3.6, "lower_mark_eV": -7.3, "upper_mark_eV": -1.2}, "O 2p": {"electrons_per_atom": 5.2, "centre_eV": -3.56, "lower_mark_eV": -6.2, "upper_mark_eV": -1.2}, "N 2p": {"electrons_per_atom": 4.4, "centre_eV": -2.41, "lower_mark_eV": -5.8, "upper_mark_eV": -0.6}}, "shares_within_0.3_eV_of_the_valence_band_top_percent": {"N 2p": 64, "O 2p": 21, "Zn 3d": 7, "Ga 4p": 3, "the rest": 4}, "shares_within_0.3_eV_of_the_conduction_band_bottom_percent": {"Ga 4s": 18, "N 2p": 5, "O 2p": 3, "Ga 4p": 2, "Zn 3d": 1, "the rest": 71}, "shares_of_the_highest_filled_state_percent": {"N 2p": 65, "O 2p": 21, "Zn 3d": 7, "Ga 4p": 2, "the rest": 4}, "shares_of_the_lowest_empty_state_percent": {"Ga 4s": 20, "N 2p": 1, "Ga 4p": 1, "the rest": 78}}, "structure": {"cell": {"a": 5.561, "b": 6.41, "c": 5.206}, "sites": [["Zn", "4a", 0.0793, 0.1336, 0], ["Ga", "4a", 0.0875, 0.6168, 0.0008], ["O", "4a", 0.0736, 0.1325, 0.3904], ["N", "4a", 0.0905, 0.6184, 0.3695]], "relaxed_in": "r²SCAN", "starting_structure": "a calculated one from the Open Quantum Materials Database"}, "ground_state": {"method": "r²SCAN", "program": "our DFT code", "energy_above_hull_meV_per_atom": 10, "magnetic_order": "none"}, "notes_on_the_results": {"notes": ["The rest of the states lies in shells that aren't named, such as most elements' outer s, or in no orbital, as between the atoms. At the conduction-band bottom it is so large that the named shells are a poor description. Most metals' empty p shells aren't projected on, so their neighbours' counts and shares take in part of that weight.", "The remaining notes are on the crystal's structure and ground state.", "The crystal lies 10 meV per atom above another structure of this formula, one from our own calculations in space group P3m1."]}, "run_times": {"this_property": ["Our DFT code, r²SCAN single point with density of states (16 atoms, 100 k-points, 990-point k-mesh for the density of states): 17 s on 16 vCPUs (AMD EPYC)."]}}